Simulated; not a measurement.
{"formula": "Ca2Ga2O2Se3", "space_group": "P-3m1", "property": "electric field gradients and quadrupole couplings", "method": {"name": "r²SCAN+rVV10", "program": "dft", "known_error": "In our tests on 74 crystals, 83 quadrupole couplings of various elements lay typically 10% from the measured ones, and within 25% four times in five, though small ones can be far off."}, "notes": ["The gradients are for atoms at rest. Vzz is the tensor's principal value of largest size. A coupling is the size of eQVzz/h, for the isotope's tabulated quadrupole moment Q (Stone, IAEA, INDC(NDS)-0833, 2021). A site's number counts its element's sites in the structure's order."], "caution": "The crystal's structure or ground state is in some doubt; see the notes after the results.", "structure": {"cell": {"a": 3.812, "c": 14.807}, "sites": [["Ca", "2d", "1/3", "2/3", 0.1233], ["Ga", "2d", "1/3", "2/3", 0.6859], ["O", "2d", "1/3", "2/3", 0.8057], ["Se", "1a", 0, 0, 0], ["Se", "2d", "1/3", "2/3", 0.3881]], "relaxed_in": "r²SCAN+rVV10", "starting_structure": "a calculated one, made by putting other elements into a structure from the Materials Project or the Crystallography Open Database and relaxing it with the learned potential PET-OMat"}, "values": {"sites": {"Ca": {"Vzz_1e21_V_per_m2": 1.59, "asymmetry": 0.0, "isotope": "43Ca", "quadrupole_coupling_size_MHz": 1.57, "highest_NQR_line_MHz": 0.337}, "Ga": {"Vzz_1e21_V_per_m2": -11.3, "asymmetry": 0.0, "Vzz_axis": "along c (towards a neighbouring O)", "isotope": "69Ga", "quadrupole_coupling_size_MHz": 46.6, "highest_NQR_line_MHz": 23.3}, "O": {"Vzz_1e21_V_per_m2": 7.17, "asymmetry": 0.0, "isotope": "17O", "quadrupole_coupling_size_MHz": 4.44, "highest_NQR_line_MHz": 1.33}, "Se1": {"Vzz_1e21_V_per_m2": 6.4, "asymmetry": 0.0}, "Se2": {"Vzz_1e21_V_per_m2": -13.9, "asymmetry": 0.0}}}, "ground_state": {"method": "r²SCAN+rVV10", "program": "dft", "energy_above_hull_meV_per_atom": 70, "magnetic_order": "none"}, "notes_on_the_results": {"notes": ["By Löwdin's projections, Ga's p orbital along the axis of Vzz holds 0.51 electrons, and the two across it 0.55 each on average. These counts move charge from anions to cations, so they compare only between sites with like neighbours, and to about 0.03 electron. In our tests an imbalance of under 0.2 electron followed the gradient poorly.", "The remaining notes are on the crystal's structure and ground state.", "In r²SCAN+rVV10, a gap as narrow as this crystal's is often half the real one, or less."]}, "run_times": {"this_property": ["r²SCAN+rVV10 single point with electric field gradients (9 atoms, 225 k-points): 16 s on 4 vCPUs (AMD EPYC).", "r²SCAN+rVV10 single point (9 atoms, 225 k-points): 19 s on 4 vCPUs (AMD EPYC).", "Together these used 2.3 vCPU-minutes."]}}